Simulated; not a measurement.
{"material": "amorphous Ga₀.₇La₀.₃O₁.₅ on 4H-SiC", "family": "amorphous insulators on GaN and silicon carbide", "design": {"channel": "4H-SiC", "host": "Ga", "guest": "La", "share": 0.3, "nitrogen": 0}, "what": "one periodic stack of amorphous Ga₀.₇La₀.₃O₁.₅ and 4H-SiC(0001), with two interfaces", "formula": "Ga28La12C120H24O72Si120", "method": "Quenched from the melt with the learned potential PET-MAD, and partly relaxed in r²SCAN with the channel's inner planes held. The barriers use this stack's line-up, HSE06 edges for the channel, and dielectric-dependent PBE0 edges for the vibrating glass. The channel is two mirrored halves, whose backs are capped with hydrogen and face each other across a gap.", "check_against_measurements": {"summary": "Barriers for holes were compared with 18 photoemission values from three groups, mostly of simple oxides on GaN. A change of insulator within one group's values was 0.63 eV off, against 1.03 eV for predicting no change, but among the metal oxides alone it was hardly better than predicting no change. Barriers for electrons failed the same check (1.6 eV off, no better than no change), and oxynitrides, the interface's own dipole and the other properties are unchecked.", "properties": {"barrier for holes": {"bar": "missed, with an error in a change of 0.63 eV, where 0.5 was allowed and predicting no change gives 1.03", "least_change_taken_as_resolved": "0.65 eV"}}, "failed": {"barrier for electrons": "an error in a change of 1.63 eV, against a bar of 0.50 and 1.60 for predicting no change"}}, "known_limit": "Against 12 measured cases on GaN and SiC, ten of this method's conduction edges were within about 0.8 eV, as often high as low. MgO's was about 3 eV too low, and that of an oxide of Al and Ti 1.5 eV too high. So a change in the barrier for electrons between insulators was no better than predicting none.", "caveats": ["By our own rule, a cell is partly crystallised if its cations' strongest Bragg peak is over half a perfect crystal's. Glassy ones have 0.15 to 0.4 of it, and some lie between.", "The hybrid's gaps of these glasses can miss those of real films by about 2 eV either way. Silica's is 9.9 eV against a measured 8.9 (Afanas'ev and Stesmans, 2000), and MgO's barriers on GaN are 2.3 eV for holes and 0.1 for electrons, against a measured 1.2 and 2.8 (Supardan and colleagues, 2019)."], "quench_ps": 13.8, "partly_crystallised": false, "strongest_bragg_peak_of_the_cations": 0.184, "barriers_ev": {"electrons": 0.161, "holes": 1.769}, "r2scan_gap_at_one_k_point_ev": 2.663, "largest_force_left_ev_angstrom": 0.067, "structure_from_learned_potential": {"lattice_angstrom": [[9.228, 5.328, 0.0], [-9.228, 5.328, 0.0], [0.0, 0.0, 45.04]], "sites_fractional": [["Si", 0.9998, 0.5016, 0.607], ["Si", 0.1666, 0.8356, 0.6102], ["Si", 0.0032, 0.0054, 0.6092], ["Si", 0.1689, 0.3376, 0.6076], ["Si", 0.3375, 0.6709, 0.6094], ["Si", 0.3347, 0.1685, 0.6086], ["Si", 0.5011, 0.505, 0.6088], ["Si", 0.6745, 0.836, 0.6078], ["Si", 0.5013, 0.0022, 0.6081], ["Si", 0.6675, 0.3355, 0.6065], ["Si", 0.834, 0.6675, 0.6076], ["Si", 0.8354, 0.1701, 0.6072], ["C", 0.1694, 0.6698, 0.5954], ["C", 0.3341, 0.0015, 0.5949], ["C", 0.1695, 0.1699, 0.595], ["C", 0.3349, 0.5038, 0.5946], ["C", 0.5047, 0.8366, 0.5954], ["C", 0.5, 0.3363, 0.5948], ["C", 0.668, 0.668, 0.594], ["C", 0.8368, 0.0037, 0.5942], ["C", 0.6672, 0.1682, 0.594], ["C", 0.8339, 0.5019, 0.5935], ["C", 0.0009, 0.8366, 0.5953], ["C", 0.0019, 0.3357, 0.5937], ["Si", 0.1674, 0.6675, 0.553], ["Si", 0.3331, 0.0, 0.5528], ["Si", 0.1671, 0.1669, 0.5527], ["Si", 0.3335, 0.5008, 0.5526], ["Si", 0.5007, 0.8338, 0.5528], ["Si", 0.4996, 0.3338, 0.5526], ["Si", 0.6667, 0.6667, 0.5523], ["Si", 0.834, 0.0004, 0.5524], ["Si", 0.6665, 0.1666, 0.5522], ["Si", 0.8333, 0.5004, 0.552], ["Si", 0.0002, 0.8341, 0.553], ["Si", 0.0004, 0.3337, 0.5521], ["C", 0.1667, 0.5, 0.5387], ["C", 0.3333, 0.8333, 0.5387], ["C", 0.1667, 1.0, 0.5387], ["C", 0.3333, 0.3333, 0.5387], ["C", 0.5, 0.6667, 0.5387], ["C", 0.5, 0.1667, 0.5387], ["C", 0.6667, 0.5, 0.5387], ["C", 0.8333, 0.8333, 0.5387], ["C", 0.6667, 1.0, 0.5387], ["C", 0.8333, 0.3333, 0.5387], ["C", 0.0, 0.6667, 0.5387], ["C", 0.0, 0.1667, 0.5387], ["Si", 0.1667, 0.5, 0.4966], ["Si", 0.3333, 0.8333, 0.4966], ["Si", 0.1667, 1.0, 0.4966], ["Si", 0.3333, 0.3333, 0.4966], ["Si", 0.5, 0.6667, 0.4966], ["Si", 0.5, 0.1667, 0.4966], ["Si", 0.6667, 0.5, 0.4966], ["Si", 0.8333, 0.8333, 0.4966], ["Si", 0.6667, 1.0, 0.4966], ["Si", 0.8333, 0.3333, 0.4966], ["Si", 0.0, 0.6667, 0.4966], ["Si", 0.0, 0.1667, 0.4966], ["C", 0.1667, 0.6667, 0.4826], ["C", 0.3333, 0.0, 0.4826], ["C", 0.1667, 0.1667, 0.4826], ["C", 0.3333, 0.5, 0.4826], ["C", 0.5, 0.8333, 0.4826], ["C", 0.5, 0.3333, 0.4826], ["C", 0.6667, 0.6667, 0.4826], ["C", 0.8333, 0.0, 0.4826], ["C", 0.6667, 0.1667, 0.4826], ["C", 0.8333, 0.5, 0.4826], ["C", 0.0, 0.8333, 0.4826], ["C", 0.0, 0.3333, 0.4826], ["Si", 0.1667, 0.6667, 0.4407], ["Si", 0.3333, 0.0, 0.4407], ["Si", 0.1667, 0.1667, 0.4407], ["Si", 0.3333, 0.5, 0.4407], ["Si", 0.5, 0.8333, 0.4407], ["Si", 0.5, 0.3333, 0.4407], ["Si", 0.6667, 0.6667, 0.4407], ["Si", 0.8333, 0.0, 0.4407], ["Si", 0.6667, 0.1667, 0.4407], ["Si", 0.8333, 0.5, 0.4407], ["Si", 0.0, 0.8333, 0.4407], ["Si", 0.0, 0.3333, 0.4407], ["C", 1.0, 0.5, 0.4269], ["C", 0.1667, 0.8333, 0.4269], ["C", 0.0, 0.0, 0.4269], ["C", 0.1667, 0.3333, 0.4269], ["C", 0.3333, 0.6667, 0.4269], ["C", 0.3333, 0.1667, 0.4269], ["C", 0.5, 0.5, 0.4269], ["C", 0.6667, 0.8333, 0.4269], ["C", 0.5, 1.0, 0.4269], ["C", 0.6667, 0.3333, 0.4269], ["C", 0.8333, 0.6667, 0.4269], ["C", 0.8333, 0.1667, 0.4269], ["Si", 1.0, 0.5, 0.3848], ["Si", 0.1667, 0.8333, 0.3848], ["Si", 0.0, 0.0, 0.3848], ["Si", 0.1667, 0.3333, 0.3848], ["Si", 0.3333, 0.6667, 0.3848], ["Si", 0.3333, 0.1667, 0.3848], ["Si", 0.5, 0.5, 0.3848], ["Si", 0.6667, 0.8333, 0.3848], ["Si", 0.5, 1.0, 0.3848], ["Si", 0.6667, 0.3333, 0.3848], ["Si", 0.8333, 0.6667, 0.3848], ["Si", 0.8333, 0.1667, 0.3848], ["C", 0.1667, 0.6667, 0.3708], ["C", 0.3333, 0.0, 0.3708], ["C", 0.1667, 0.1667, 0.3708], ["C", 0.3333, 0.5, 0.3708], ["C", 0.5, 0.8333, 0.3708], ["C", 0.5, 0.3333, 0.3708], ["C", 0.6667, 0.6667, 0.3708], ["C", 0.8333, 0.0, 0.3708], ["C", 0.6667, 0.1667, 0.3708], ["C", 0.8333, 0.5, 0.3708], ["C", 0.0, 0.8333, 0.3708], ["C", 0.0, 0.3333, 0.3708], ["H", 0.1667, 0.6667, 0.3471], ["H", 0.3333, 0.0, 0.3471], ["H", 0.1667, 0.1667, 0.3471], ["H", 0.3333, 0.5, 0.3471], ["H", 0.5, 0.8333, 0.3471], ["H", 0.5, 0.3333, 0.3471], ["H", 0.6667, 0.6667, 0.3471], ["H", 0.8333, 0.0, 0.3471], ["H", 0.6667, 0.1667, 0.3471], ["H", 0.8333, 0.5, 0.3471], ["H", 0.0, 0.8333, 0.3471], ["H", 0.0, 0.3333, 0.3471], ["Si", 0.9946, 0.4999, 0.9974], ["Si", 0.1636, 0.8332, 0.9995], ["Si", 0.0016, 0.0031, 0.0025], ["Si", 0.1695, 0.3396, 0.9999], ["Si", 0.3315, 0.666, 0.9997], ["Si", 0.3328, 0.1695, 0.9997], ["Si", 0.5013, 0.5042, 0.9993], ["Si", 0.667, 0.8352, 0.0004], ["Si", 0.496, 0.9971, 0.9997], ["Si", 0.6675, 0.3379, 0.9994], ["Si", 0.8304, 0.6676, 0.0016], ["Si", 0.8315, 0.1644, 0.9988], ["C", 0.1639, 0.6654, 0.0127], ["C", 0.3318, 0.0012, 0.0131], ["C", 0.1688, 0.1724, 0.0142], ["C", 0.3338, 0.5028, 0.0137], ["C", 0.4978, 0.8329, 0.0137], ["C", 0.4996, 0.3354, 0.0132], ["C", 0.665, 0.6687, 0.0145], ["C", 0.8331, 0.0016, 0.0146], ["C", 0.6643, 0.1662, 0.0125], ["C", 0.8334, 0.5013, 0.0142], ["C", 0.9998, 0.8344, 0.0144], ["C", 0.9987, 0.3345, 0.0118], ["Si", 0.1657, 0.666, 0.0554], ["Si", 0.3333, 0.0003, 0.0557], ["Si", 0.1675, 0.1683, 0.0562], ["Si", 0.3334, 0.5006, 0.0559], ["Si", 0.4994, 0.8331, 0.0559], ["Si", 0.5, 0.3338, 0.0556], ["Si", 0.6661, 0.6669, 0.0562], ["Si", 0.833, 0.0004, 0.0562], ["Si", 0.6661, 0.1664, 0.0554], ["Si", 0.8337, 0.5001, 0.0559], ["Si", 0.0001, 0.8332, 0.0563], ["Si", 0.9997, 0.3337, 0.0552], ["C", 0.1667, 0.5, 0.0698], ["C", 0.3333, 0.8333, 0.0698], ["C", 0.1667, 1.0, 0.0698], ["C", 0.3333, 0.3333, 0.0698], ["C", 0.5, 0.6667, 0.0698], ["C", 0.5, 0.1667, 0.0698], ["C", 0.6667, 0.5, 0.0698], ["C", 0.8333, 0.8333, 0.0698], ["C", 0.6667, 1.0, 0.0698], ["C", 0.8333, 0.3333, 0.0698], ["C", 0.0, 0.6667, 0.0698], ["C", 0.0, 0.1667, 0.0698], ["Si", 0.1667, 0.5, 0.1118], ["Si", 0.3333, 0.8333, 0.1118], ["Si", 0.1667, 1.0, 0.1118], ["Si", 0.3333, 0.3333, 0.1118], ["Si", 0.5, 0.6667, 0.1118], ["Si", 0.5, 0.1667, 0.1118], ["Si", 0.6667, 0.5, 0.1118], ["Si", 0.8333, 0.8333, 0.1118], ["Si", 0.6667, 1.0, 0.1118], ["Si", 0.8333, 0.3333, 0.1118], ["Si", 0.0, 0.6667, 0.1118], ["Si", 0.0, 0.1667, 0.1118], ["C", 0.1667, 0.6667, 0.1258], ["C", 0.3333, 0.0, 0.1258], ["C", 0.1667, 0.1667, 0.1258], ["C", 0.3333, 0.5, 0.1258], ["C", 0.5, 0.8333, 0.1258], ["C", 0.5, 0.3333, 0.1258], ["C", 0.6667, 0.6667, 0.1258], ["C", 0.8333, 0.0, 0.1258], ["C", 0.6667, 0.1667, 0.1258], ["C", 0.8333, 0.5, 0.1258], ["C", 0.0, 0.8333, 0.1258], ["C", 0.0, 0.3333, 0.1258], ["Si", 0.1667, 0.6667, 0.1677], ["Si", 0.3333, 0.0, 0.1677], ["Si", 0.1667, 0.1667, 0.1677], ["Si", 0.3333, 0.5, 0.1677], ["Si", 0.5, 0.8333, 0.1677], ["Si", 0.5, 0.3333, 0.1677], ["Si", 0.6667, 0.6667, 0.1677], ["Si", 0.8333, 0.0, 0.1677], ["Si", 0.6667, 0.1667, 0.1677], ["Si", 0.8333, 0.5, 0.1677], ["Si", 0.0, 0.8333, 0.1677], ["Si", 0.0, 0.3333, 0.1677], ["C", 1.0, 0.5, 0.1816], ["C", 0.1667, 0.8333, 0.1816], ["C", 0.0, 0.0, 0.1816], ["C", 0.1667, 0.3333, 0.1816], ["C", 0.3333, 0.6667, 0.1816], ["C", 0.3333, 0.1667, 0.1816], ["C", 0.5, 0.5, 0.1816], ["C", 0.6667, 0.8333, 0.1816], ["C", 0.5, 1.0, 0.1816], ["C", 0.6667, 0.3333, 0.1816], ["C", 0.8333, 0.6667, 0.1816], ["C", 0.8333, 0.1667, 0.1816], ["Si", 1.0, 0.5, 0.2236], ["Si", 0.1667, 0.8333, 0.2236], ["Si", 0.0, 0.0, 0.2236], ["Si", 0.1667, 0.3333, 0.2236], ["Si", 0.3333, 0.6667, 0.2236], ["Si", 0.3333, 0.1667, 0.2236], ["Si", 0.5, 0.5, 0.2236], ["Si", 0.6667, 0.8333, 0.2236], ["Si", 0.5, 1.0, 0.2236], ["Si", 0.6667, 0.3333, 0.2236], ["Si", 0.8333, 0.6667, 0.2236], ["Si", 0.8333, 0.1667, 0.2236], ["C", 0.1667, 0.6667, 0.2376], ["C", 0.3333, 0.0, 0.2376], ["C", 0.1667, 0.1667, 0.2376], ["C", 0.3333, 0.5, 0.2376], ["C", 0.5, 0.8333, 0.2376], ["C", 0.5, 0.3333, 0.2376], ["C", 0.6667, 0.6667, 0.2376], ["C", 0.8333, 0.0, 0.2376], ["C", 0.6667, 0.1667, 0.2376], ["C", 0.8333, 0.5, 0.2376], ["C", 0.0, 0.8333, 0.2376], ["C", 0.0, 0.3333, 0.2376], ["H", 0.1667, 0.6667, 0.2614], ["H", 0.3333, 0.0, 0.2614], ["H", 0.1667, 0.1667, 0.2614], ["H", 0.3333, 0.5, 0.2614], ["H", 0.5, 0.8333, 0.2614], ["H", 0.5, 0.3333, 0.2614], ["H", 0.6667, 0.6667, 0.2614], ["H", 0.8333, 0.0, 0.2614], ["H", 0.6667, 0.1667, 0.2614], ["H", 0.8333, 0.5, 0.2614], ["H", 0.0, 0.8333, 0.2614], ["H", 0.0, 0.3333, 0.2614], ["O", 0.355, 0.6787, 0.6459], ["La", 0.1701, 0.1699, 0.8693], ["O", 0.8423, 0.1733, 0.6437], ["Ga", 0.3385, 0.5095, 0.6741], ["O", 0.1852, 0.48, 0.8254], ["Ga", 0.142, 0.0439, 0.7385], ["O", 0.6512, 0.1176, 0.913], ["O", 0.9826, 0.4262, 0.748], ["O", 0.6113, 0.6587, 0.8627], ["O", 0.166, 0.8311, 0.9631], ["O", 0.1548, 0.0154, 0.6975], ["O", 0.6434, 0.2816, 0.7584], ["La", 0.0365, 0.8704, 0.8095], ["O", 0.4179, 0.4154, 0.7835], ["O", 0.3378, 0.168, 0.6457], ["O", 0.0356, 0.5042, 0.8853], ["Ga", 0.4365, 0.7788, 0.7717], ["Ga", 0.8131, 0.488, 0.6665], ["O", 0.9237, 0.6889, 0.9134], ["O", 0.8801, 0.3918, 0.6917], ["O", 0.3279, 0.6609, 0.962], ["La", 0.7476, 0.194, 0.7239], ["O", 0.4501, 0.7543, 0.814], ["O", 0.0469, 0.1293, 0.9142], ["O", 0.0643, 0.6615, 0.8163], ["La", 0.5263, 0.831, 0.876], ["O", 0.3914, 0.6077, 0.9034], ["O", 0.3184, 0.8672, 0.8426], ["Ga", 0.2418, 0.6751, 0.8155], ["O", 0.6385, 0.0372, 0.8394], ["O", 0.0608, 0.8757, 0.8637], ["O", 0.0254, 0.8606, 0.7533], ["O", 0.6629, 0.3296, 0.6434], ["La", 0.5241, 0.3984, 0.7291], ["La", 0.6193, 0.6571, 0.806], ["Ga", 0.6691, 0.6651, 0.6698], ["O", 0.3227, 0.17, 0.9626], ["O", 0.5002, 0.5125, 0.9634], ["O", 0.8207, 0.6498, 0.644], ["La", 0.8993, 0.2884, 0.9146], ["O", 0.3946, 0.3709, 0.8491], ["Ga", 0.8848, 0.7258, 0.7272], ["La", 0.5128, 0.2286, 0.9221], ["O", 0.673, 0.8471, 0.9643], ["O", 0.7565, 0.5865, 0.7524], ["O", 0.9782, 0.4858, 0.643], ["O", 0.502, 0.5225, 0.645], ["La", 0.1602, 0.379, 0.7759], ["O", 0.333, 0.1507, 0.7489], ["Ga", 0.164, 0.174, 0.9461], ["La", 0.8712, 0.8574, 0.9282], ["Ga", 0.882, 0.0424, 0.7751], ["O", 0.0576, 0.1438, 0.7539], ["O", 0.8228, 0.1513, 0.9623], ["La", 0.8509, 0.4758, 0.787], ["O", 0.5086, 0.6781, 0.6908], ["O", 0.5457, 0.7165, 0.753], ["O", 0.333, 0.0979, 0.8855], ["Ga", 0.0491, 0.5364, 0.7147], ["O", 0.8335, 0.8958, 0.801], ["O", 0.246, 0.641, 0.7722], ["O", 0.1694, 0.3452, 0.6445], ["O", 0.6764, 0.354, 0.9635], ["Ga", 0.0378, 0.4206, 0.8513], ["O", 0.4849, 0.9761, 0.962], ["O", 0.5535, 0.2112, 0.7011], ["O", 0.7473, 0.9971, 0.7459], ["O", 0.0186, 0.69, 0.7042], ["O", 0.0063, 0.0247, 0.6457], ["Ga", 0.8407, 0.5337, 0.9414], ["O", 0.8051, 0.6256, 0.8182], ["Ga", 0.8184, 0.1814, 0.8314], ["O", 0.1621, 0.8362, 0.6456], ["O", 0.5004, 0.0072, 0.6452], ["Ga", 0.3622, 0.5073, 0.9388], ["Ga", 0.2383, 0.9049, 0.8774], ["O", 0.8006, 0.8098, 0.7017], ["Ga", 0.0062, 0.3442, 0.6674], ["O", 0.9771, 0.4931, 0.9606], ["Ga", 0.4559, 0.5018, 0.8801], ["Ga", 0.8352, 0.0144, 0.6674], ["Ga", 0.4666, 0.1329, 0.7693], ["Ga", 0.1787, 0.8565, 0.6857], ["O", 0.6954, 0.5266, 0.6913], ["O", 0.6582, 0.964, 0.6906], ["O", 0.7526, 0.4091, 0.9078], ["Ga", 0.3036, 0.8092, 0.9442], ["O", 0.7055, 0.9106, 0.9089], ["O", 0.0164, 0.0139, 0.9666], ["O", 0.3162, 0.3407, 0.6933], ["O", 0.3206, 0.8354, 0.9047], ["O", 0.1647, 0.4957, 0.6909], ["La", 0.876, 0.59, 0.8676], ["Ga", 0.4736, 0.0019, 0.8209], ["Ga", 0.1634, 0.1726, 0.6752], ["O", 0.9854, 0.1741, 0.6888], ["O", 0.7007, 0.8387, 0.6444], ["Ga", 0.5, 0.1715, 0.6637], ["O", 0.4635, 0.1692, 0.8101], ["O", 0.186, 0.3489, 0.9619], ["Ga", 0.6561, 0.832, 0.7217], ["O", 0.463, 0.9633, 0.7788], ["O", 0.3406, 0.8563, 0.698], ["O", 0.8975, 0.2069, 0.7938], ["O", 0.8502, 0.372, 0.835], ["Ga", 0.4667, 0.8386, 0.6738], ["O", 0.3672, 0.3602, 0.9111], ["Ga", 0.6609, 0.994, 0.9417], ["O", 0.175, 0.1386, 0.8157], ["O", 0.959, 0.2207, 0.8607], ["O", 0.8234, 0.6674, 0.9657], ["Ga", 0.3677, 0.2782, 0.8129]]}, "structure_after_r2scan": {"lattice_angstrom": [[9.228, 5.328, 0.0], [-9.228, 5.328, 0.0], [0.0, 0.0, 45.04]], "sites_fractional": [["Si", 0.9991, 0.499, 0.6075], ["Si", 0.1658, 0.8323, 0.6102], ["Si", 0.0026, 0.0026, 0.6091], ["Si", 0.1684, 0.3354, 0.6077], ["Si", 0.3365, 0.668, 0.6094], ["Si", 0.3334, 0.1658, 0.6087], ["Si", 0.5004, 0.5017, 0.6089], ["Si", 0.6736, 0.8331, 0.6079], ["Si", 0.5002, 0.9993, 0.6083], ["Si", 0.6669, 0.3331, 0.607], ["Si", 0.8331, 0.6645, 0.608], ["Si", 0.8345, 0.1672, 0.6075], ["C", 0.1684, 0.667, 0.5955], ["C", 0.3331, 0.999, 0.595], ["C", 0.1687, 0.1679, 0.5949], ["C", 0.3345, 0.5013, 0.5946], ["C", 0.504, 0.8342, 0.5955], ["C", 0.4996, 0.3337, 0.5949], ["C", 0.6673, 0.6653, 0.5941], ["C", 0.8358, 0.0012, 0.5942], ["C", 0.6666, 0.166, 0.5943], ["C", 0.8335, 0.4996, 0.5937], ["C", 0.0001, 0.8339, 0.5955], ["C", 0.0012, 0.3334, 0.594], ["Si", 0.1672, 0.6668, 0.5531], ["Si", 0.333, 0.9996, 0.5529], ["Si", 0.1671, 0.1666, 0.5527], ["Si", 0.3335, 0.5004, 0.5527], ["Si", 0.5006, 0.8335, 0.5529], ["Si", 0.4996, 0.3334, 0.5527], ["Si", 0.6666, 0.6663, 0.5524], ["Si", 0.8338, 0.0, 0.5525], ["Si", 0.6664, 0.1663, 0.5524], ["Si", 0.8332, 0.5, 0.5522], ["Si", 1.0, 0.8335, 0.5531], ["Si", 0.0003, 0.3333, 0.5523], ["C", 0.1667, 0.5, 0.5387], ["C", 0.3333, 0.8333, 0.5387], ["C", 0.1667, 1.0, 0.5387], ["C", 0.3333, 0.3333, 0.5387], ["C", 0.5, 0.6667, 0.5387], ["C", 0.5, 0.1667, 0.5387], ["C", 0.6667, 0.5, 0.5387], ["C", 0.8333, 0.8333, 0.5387], ["C", 0.6667, 1.0, 0.5387], ["C", 0.8333, 0.3333, 0.5387], ["C", 0.0, 0.6667, 0.5387], ["C", 0.0, 0.1667, 0.5387], ["Si", 0.1667, 0.5, 0.4966], ["Si", 0.3333, 0.8333, 0.4966], ["Si", 0.1667, 1.0, 0.4966], ["Si", 0.3333, 0.3333, 0.4966], ["Si", 0.5, 0.6667, 0.4966], ["Si", 0.5, 0.1667, 0.4966], ["Si", 0.6667, 0.5, 0.4966], ["Si", 0.8333, 0.8333, 0.4966], ["Si", 0.6667, 1.0, 0.4966], ["Si", 0.8333, 0.3333, 0.4966], ["Si", 0.0, 0.6667, 0.4966], ["Si", 0.0, 0.1667, 0.4966], ["C", 0.1667, 0.6667, 0.4826], ["C", 0.3333, 0.0, 0.4826], ["C", 0.1667, 0.1667, 0.4826], ["C", 0.3333, 0.5, 0.4826], ["C", 0.5, 0.8333, 0.4826], ["C", 0.5, 0.3333, 0.4826], ["C", 0.6667, 0.6667, 0.4826], ["C", 0.8333, 0.0, 0.4826], ["C", 0.6667, 0.1667, 0.4826], ["C", 0.8333, 0.5, 0.4826], ["C", 0.0, 0.8333, 0.4826], ["C", 0.0, 0.3333, 0.4826], ["Si", 0.1667, 0.6667, 0.4407], ["Si", 0.3333, 0.0, 0.4407], ["Si", 0.1667, 0.1667, 0.4407], ["Si", 0.3333, 0.5, 0.4407], ["Si", 0.5, 0.8333, 0.4407], ["Si", 0.5, 0.3333, 0.4407], ["Si", 0.6667, 0.6667, 0.4407], ["Si", 0.8333, 0.0, 0.4407], ["Si", 0.6667, 0.1667, 0.4407], ["Si", 0.8333, 0.5, 0.4407], ["Si", 0.0, 0.8333, 0.4407], ["Si", 0.0, 0.3333, 0.4407], ["C", 1.0, 0.5, 0.4269], ["C", 0.1667, 0.8333, 0.4269], ["C", 0.0, 0.0, 0.4269], ["C", 0.1667, 0.3333, 0.4269], ["C", 0.3333, 0.6667, 0.4269], ["C", 0.3333, 0.1667, 0.4269], ["C", 0.5, 0.5, 0.4269], ["C", 0.6667, 0.8333, 0.4269], ["C", 0.5, 1.0, 0.4269], ["C", 0.6667, 0.3333, 0.4269], ["C", 0.8333, 0.6667, 0.4269], ["C", 0.8333, 0.1667, 0.4269], ["Si", 1.0, 0.5, 0.3848], ["Si", 0.1667, 0.8333, 0.3848], ["Si", 0.0, 0.0, 0.3848], ["Si", 0.1667, 0.3333, 0.3848], ["Si", 0.3333, 0.6667, 0.3848], ["Si", 0.3333, 0.1667, 0.3848], ["Si", 0.5, 0.5, 0.3848], ["Si", 0.6667, 0.8333, 0.3848], ["Si", 0.5, 1.0, 0.3848], ["Si", 0.6667, 0.3333, 0.3848], ["Si", 0.8333, 0.6667, 0.3848], ["Si", 0.8333, 0.1667, 0.3848], ["C", 0.1667, 0.6667, 0.3708], ["C", 0.3333, 0.0, 0.3708], ["C", 0.1667, 0.1667, 0.3708], ["C", 0.3333, 0.5, 0.3708], ["C", 0.5, 0.8333, 0.3708], ["C", 0.5, 0.3333, 0.3708], ["C", 0.6667, 0.6667, 0.3708], ["C", 0.8333, 0.0, 0.3708], ["C", 0.6667, 0.1667, 0.3708], ["C", 0.8333, 0.5, 0.3708], ["C", 0.0, 0.8333, 0.3708], ["C", 0.0, 0.3333, 0.3708], ["H", 0.1667, 0.6667, 0.3471], ["H", 0.3333, 0.0, 0.3471], ["H", 0.1667, 0.1667, 0.3471], ["H", 0.3333, 0.5, 0.3471], ["H", 0.5, 0.8333, 0.3471], ["H", 0.5, 0.3333, 0.3471], ["H", 0.6667, 0.6667, 0.3471], ["H", 0.8333, 0.0, 0.3471], ["H", 0.6667, 0.1667, 0.3471], ["H", 0.8333, 0.5, 0.3471], ["H", 0.0, 0.8333, 0.3471], ["H", 0.0, 0.3333, 0.3471], ["Si", 0.9932, 0.4972, 0.9975], ["Si", 0.1628, 0.8311, 0.9997], ["Si", 0.0026, 0.0021, 0.0018], ["Si", 0.1674, 0.3351, 0.0], ["Si", 0.3307, 0.663, 0.0003], ["Si", 0.3319, 0.1668, 0.9999], ["Si", 0.5003, 0.5019, 0.9996], ["Si", 0.6667, 0.8329, 0.0011], ["Si", 0.495, 0.9946, 0.9999], ["Si", 0.6656, 0.3353, 0.9997], ["Si", 0.8296, 0.6653, 0.002], ["Si", 0.8299, 0.1612, 0.999], ["C", 0.163, 0.6632, 0.0129], ["C", 0.3312, 0.9991, 0.0133], ["C", 0.1683, 0.17, 0.0145], ["C", 0.3322, 0.4995, 0.014], ["C", 0.4972, 0.8307, 0.014], ["C", 0.4985, 0.3334, 0.0135], ["C", 0.6643, 0.6663, 0.0149], ["C", 0.8337, 0.9997, 0.0147], ["C", 0.6634, 0.1642, 0.0126], ["C", 0.8322, 0.4989, 0.0144], ["C", 0.999, 0.8327, 0.0144], ["C", 0.9975, 0.332, 0.0119], ["Si", 0.1654, 0.6655, 0.0553], ["Si", 0.3332, 1.0, 0.0556], ["Si", 0.1673, 0.1678, 0.0561], ["Si", 0.3331, 0.4999, 0.0559], ["Si", 0.4993, 0.8327, 0.0559], ["Si", 0.4997, 0.3334, 0.0555], ["Si", 0.666, 0.6664, 0.0562], ["Si", 0.8334, 0.0001, 0.0561], ["Si", 0.6658, 0.166, 0.0552], ["Si", 0.8335, 0.4996, 0.0559], ["Si", 0.0, 0.833, 0.0561], ["Si", 0.9994, 0.3331, 0.055], ["C", 0.1667, 0.5, 0.0698], ["C", 0.3333, 0.8333, 0.0698], ["C", 0.1667, 1.0, 0.0698], ["C", 0.3333, 0.3333, 0.0698], ["C", 0.5, 0.6667, 0.0698], ["C", 0.5, 0.1667, 0.0698], ["C", 0.6667, 0.5, 0.0698], ["C", 0.8333, 0.8333, 0.0698], ["C", 0.6667, 1.0, 0.0698], ["C", 0.8333, 0.3333, 0.0698], ["C", 0.0, 0.6667, 0.0698], ["C", 0.0, 0.1667, 0.0698], ["Si", 0.1667, 0.5, 0.1118], ["Si", 0.3333, 0.8333, 0.1118], ["Si", 0.1667, 1.0, 0.1118], ["Si", 0.3333, 0.3333, 0.1118], ["Si", 0.5, 0.6667, 0.1118], ["Si", 0.5, 0.1667, 0.1118], ["Si", 0.6667, 0.5, 0.1118], ["Si", 0.8333, 0.8333, 0.1118], ["Si", 0.6667, 1.0, 0.1118], ["Si", 0.8333, 0.3333, 0.1118], ["Si", 0.0, 0.6667, 0.1118], ["Si", 0.0, 0.1667, 0.1118], ["C", 0.1667, 0.6667, 0.1258], ["C", 0.3333, 0.0, 0.1258], ["C", 0.1667, 0.1667, 0.1258], ["C", 0.3333, 0.5, 0.1258], ["C", 0.5, 0.8333, 0.1258], ["C", 0.5, 0.3333, 0.1258], ["C", 0.6667, 0.6667, 0.1258], ["C", 0.8333, 0.0, 0.1258], ["C", 0.6667, 0.1667, 0.1258], ["C", 0.8333, 0.5, 0.1258], ["C", 0.0, 0.8333, 0.1258], ["C", 0.0, 0.3333, 0.1258], ["Si", 0.1667, 0.6667, 0.1677], ["Si", 0.3333, 0.0, 0.1677], ["Si", 0.1667, 0.1667, 0.1677], ["Si", 0.3333, 0.5, 0.1677], ["Si", 0.5, 0.8333, 0.1677], ["Si", 0.5, 0.3333, 0.1677], ["Si", 0.6667, 0.6667, 0.1677], ["Si", 0.8333, 0.0, 0.1677], ["Si", 0.6667, 0.1667, 0.1677], ["Si", 0.8333, 0.5, 0.1677], ["Si", 0.0, 0.8333, 0.1677], ["Si", 0.0, 0.3333, 0.1677], ["C", 1.0, 0.5, 0.1816], ["C", 0.1667, 0.8333, 0.1816], ["C", 0.0, 0.0, 0.1816], ["C", 0.1667, 0.3333, 0.1816], ["C", 0.3333, 0.6667, 0.1816], ["C", 0.3333, 0.1667, 0.1816], ["C", 0.5, 0.5, 0.1816], ["C", 0.6667, 0.8333, 0.1816], ["C", 0.5, 1.0, 0.1816], ["C", 0.6667, 0.3333, 0.1816], ["C", 0.8333, 0.6667, 0.1816], ["C", 0.8333, 0.1667, 0.1816], ["Si", 1.0, 0.5, 0.2236], ["Si", 0.1667, 0.8333, 0.2236], ["Si", 0.0, 0.0, 0.2236], ["Si", 0.1667, 0.3333, 0.2236], ["Si", 0.3333, 0.6667, 0.2236], ["Si", 0.3333, 0.1667, 0.2236], ["Si", 0.5, 0.5, 0.2236], ["Si", 0.6667, 0.8333, 0.2236], ["Si", 0.5, 1.0, 0.2236], ["Si", 0.6667, 0.3333, 0.2236], ["Si", 0.8333, 0.6667, 0.2236], ["Si", 0.8333, 0.1667, 0.2236], ["C", 0.1667, 0.6667, 0.2376], ["C", 0.3333, 0.0, 0.2376], ["C", 0.1667, 0.1667, 0.2376], ["C", 0.3333, 0.5, 0.2376], ["C", 0.5, 0.8333, 0.2376], ["C", 0.5, 0.3333, 0.2376], ["C", 0.6667, 0.6667, 0.2376], ["C", 0.8333, 0.0, 0.2376], ["C", 0.6667, 0.1667, 0.2376], ["C", 0.8333, 0.5, 0.2376], ["C", 0.0, 0.8333, 0.2376], ["C", 0.0, 0.3333, 0.2376], ["H", 0.1667, 0.6667, 0.2614], ["H", 0.3333, 0.0, 0.2614], ["H", 0.1667, 0.1667, 0.2614], ["H", 0.3333, 0.5, 0.2614], ["H", 0.5, 0.8333, 0.2614], ["H", 0.5, 0.3333, 0.2614], ["H", 0.6667, 0.6667, 0.2614], ["H", 0.8333, 0.0, 0.2614], ["H", 0.6667, 0.1667, 0.2614], ["H", 0.8333, 0.5, 0.2614], ["H", 0.0, 0.8333, 0.2614], ["H", 0.0, 0.3333, 0.2614], ["O", 0.3532, 0.6727, 0.6459], ["La", 0.1404, 0.1239, 0.8689], ["O", 0.8416, 0.1679, 0.644], ["Ga", 0.3347, 0.4989, 0.6739], ["O", 0.1767, 0.456, 0.8247], ["Ga", 0.1276, 0.0185, 0.7375], ["O", 0.6541, 0.1105, 0.9135], ["O", 0.968, 0.402, 0.7483], ["O", 0.5684, 0.6195, 0.8596], ["O", 0.1652, 0.8276, 0.9634], ["O", 0.1503, 0.0001, 0.6968], ["O", 0.6278, 0.256, 0.7592], ["La", 0.0238, 0.8461, 0.8073], ["O", 0.4096, 0.3893, 0.7861], ["O", 0.3349, 0.1639, 0.6458], ["O", 0.0343, 0.4906, 0.884], ["Ga", 0.4243, 0.7526, 0.7676], ["Ga", 0.8175, 0.4835, 0.667], ["O", 0.9067, 0.6771, 0.9132], ["O", 0.876, 0.3774, 0.6918], ["O", 0.3261, 0.6553, 0.9627], ["La", 0.7382, 0.1782, 0.7237], ["O", 0.437, 0.7416, 0.8108], ["O", 0.0365, 0.1232, 0.9143], ["O", 0.0605, 0.6439, 0.8115], ["La", 0.5085, 0.8017, 0.8758], ["O", 0.3725, 0.5793, 0.9035], ["O", 0.3136, 0.8414, 0.8446], ["Ga", 0.2292, 0.6428, 0.8114], ["O", 0.6273, 0.0102, 0.8383], ["O", 0.0554, 0.8515, 0.8619], ["O", 0.0134, 0.834, 0.7518], ["O", 0.6617, 0.3265, 0.6439], ["La", 0.5155, 0.379, 0.7293], ["La", 0.6075, 0.6334, 0.8052], ["Ga", 0.668, 0.6565, 0.6694], ["O", 0.3248, 0.1662, 0.9631], ["O", 0.4989, 0.5118, 0.9637], ["O", 0.8181, 0.6435, 0.6444], ["La", 0.9009, 0.2822, 0.9161], ["O", 0.3703, 0.3197, 0.8524], ["Ga", 0.8689, 0.6977, 0.7256], ["La", 0.5077, 0.2107, 0.9225], ["O", 0.6722, 0.8428, 0.9651], ["O", 0.7458, 0.5649, 0.753], ["O", 0.9777, 0.4811, 0.6435], ["O", 0.5007, 0.515, 0.6453], ["La", 0.1493, 0.3417, 0.7761], ["O", 0.3167, 0.1323, 0.7494], ["Ga", 0.1746, 0.1767, 0.9433], ["La", 0.8655, 0.8514, 0.9299], ["Ga", 0.8631, 0.0171, 0.7748], ["O", 0.0366, 0.1121, 0.753], ["O", 0.8182, 0.1436, 0.9626], ["La", 0.8383, 0.4519, 0.787], ["O", 0.5057, 0.6682, 0.6904], ["O", 0.5396, 0.691, 0.7515], ["O", 0.3031, 0.0645, 0.8918], ["Ga", 0.0441, 0.5179, 0.7159], ["O", 0.8188, 0.8697, 0.8002], ["O", 0.2388, 0.6024, 0.7689], ["O", 0.1694, 0.3424, 0.6447], ["O", 0.6715, 0.3491, 0.9637], ["Ga", 0.0293, 0.3967, 0.8508], ["O", 0.4823, 0.9711, 0.9621], ["O", 0.5454, 0.2, 0.7011], ["O", 0.7238, 0.9751, 0.7468], ["O", 0.0129, 0.6705, 0.7035], ["O", 0.006, 0.0204, 0.6457], ["Ga", 0.831, 0.5235, 0.9418], ["O", 0.7951, 0.604, 0.8191], ["Ga", 0.8057, 0.1584, 0.8316], ["O", 0.1607, 0.8293, 0.6457], ["O", 0.4985, 0.0023, 0.6454], ["Ga", 0.3539, 0.497, 0.9403], ["Ga", 0.2318, 0.8816, 0.8777], ["O", 0.7972, 0.7993, 0.7018], ["Ga", 0.0045, 0.335, 0.6675], ["O", 0.9729, 0.4879, 0.9608], ["Ga", 0.4234, 0.4646, 0.8802], ["Ga", 0.8339, 0.0079, 0.6671], ["Ga", 0.4484, 0.1064, 0.7689], ["Ga", 0.1739, 0.8402, 0.6857], ["O", 0.7017, 0.5236, 0.6927], ["O", 0.6551, 0.9545, 0.6903], ["O", 0.749, 0.3976, 0.9081], ["Ga", 0.3001, 0.8012, 0.9449], ["O", 0.6861, 0.8845, 0.9094], ["O", 0.0228, 0.0157, 0.966], ["O", 0.3134, 0.3295, 0.6935], ["O", 0.3153, 0.8139, 0.9054], ["O", 0.1622, 0.4834, 0.6917], ["La", 0.8722, 0.5731, 0.8681], ["Ga", 0.4591, 0.9564, 0.8183], ["Ga", 0.1616, 0.16, 0.675], ["O", 0.9845, 0.164, 0.6891], ["O", 0.7007, 0.8331, 0.6444], ["Ga", 0.4976, 0.1667, 0.6633], ["O", 0.4409, 0.1277, 0.8102], ["O", 0.1822, 0.3422, 0.9622], ["Ga", 0.6486, 0.8157, 0.7208], ["O", 0.4374, 0.9308, 0.7754], ["O", 0.3368, 0.8426, 0.6984], ["O", 0.889, 0.1832, 0.7943], ["O", 0.8418, 0.3511, 0.8351], ["Ga", 0.4641, 0.8312, 0.6732], ["O", 0.3462, 0.3336, 0.9143], ["Ga", 0.6554, 0.9831, 0.9416], ["O", 0.1581, 0.1131, 0.8145], ["O", 0.9487, 0.1987, 0.8606], ["O", 0.8216, 0.6619, 0.9661], ["Ga", 0.3546, 0.2448, 0.8144]]}, "definitions": "The barrier for holes is the channel's valence edge less the insulator's, and that for electrons is the insulator's conduction edge less the channel's. By our own rule, the glass's valence edge passes over one filled level for every 20 anions, which in oxides usually puts it 0.2 to 0.7 eV under the highest, and with nitrogen can put it further. Its conduction edge passes over up to as many empty levels that are spread over fewer than ten atoms.", "run_times": ["r²SCAN and HSE06 on the channel's crystal (8 atoms): 8 s on 16 vCPUs (Intel Xeon).", "melt, quench and vibrations of the glass with PET-MAD, 6 runs (110 atoms): 2,266 to 2,457 s each on 4 vCPUs (AMD EPYC).", "r²SCAN relaxation of the glass in the DFT code, 6 runs (110 atoms): 172 to 294 s each on 16 vCPUs (AMD EPYC, Intel Xeon).", "levels of the glass in the DFT code, once with HSE06 and twice with dielectric-dependent PBE0, 6 runs (110 atoms): 344 to 837 s each on 16 vCPUs (AMD EPYC, Intel Xeon).", "melt and quench of the insulator on the channel with PET-MAD, 10 runs (280 atoms): 800 to 2,913 s each on 16 vCPUs (AMD EPYC).", "r²SCAN relaxation of the stack in the DFT code, 10 runs (376 atoms): 217 to 989 s each on 16 vCPUs (AMD EPYC, Intel Xeon)."]}